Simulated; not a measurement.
{"formula": "SrZn2Sb2", "space_group": "P-3m1", "property": "point defect", "of": {"defect": "Li on Sr's site"}, "method": {"name": "r²SCAN+rVV10 supercell at one k-point, searched from several starting structures in PBEsol, corrected for its size, and set against HSE06's band edges", "program": "VASP 6.6.1, with our DFT code for the band edges and the permittivity, and pydefect 0.10.1 for the correction", "known_error": "Twenty-four acceptors' levels were 0.26 eV from measured ones on average, and mostly too deep; formation energies were 0.5 eV off for Schottky and Frenkel pairs, nearly all in halides, and a like calculation of neutral oxygen vacancies was 0.8 eV off; those tests had no host whose gap r²SCAN closes."}, "notes": ["Charges from +1 to −1 were calculated, in a supercell of 50 atoms whose images lie 10.9 Å apart. There, at one mean-value k-point, away from Γ, VASP relaxed eight defect structures with PBEsol, and then, with r²SCAN+rVV10, the best at each charge that the defect held. A relaxation stops, often at its first step in the second functional, once it is predicted to gain under 4 meV more in the first or 8 meV in the second, and that gain is counted. One that runs out of steps may have up to 50 meV left. The size correction (after Kumagai and Oba) uses a static permittivity of 18 to 21 by axis, from our DFT code's perturbation theory with r²SCAN. That functional gives this crystal next to no gap, so the permittivity is a rough one, from a coarse k-mesh that avoids the points of high symmetry."], "caution": "Some of these results are doubtful; see the notes after them.", "structure": {"cell": {"a": 4.486, "c": 7.684}, "sites": [["Sr", "1a", 0, 0, 0], ["Zn", "2d", "1/3", "2/3", 0.3669], ["Sb", "2d", "1/3", "2/3", 0.729]], "relaxed_in": "r²SCAN+rVV10", "starting_structure": "a measured one from the Crystallography Open Database"}, "values": {"host_band_gap_eV": 0.38, "stable_charges": [0, -1], "transition_levels": [{"charges": "0/-1", "above_valence_band_eV": 0.01, "below_conduction_band_eV": 0.36, "kind": "shallow acceptor"}], "formation_energy_with_fermi_level_at_valence_band_top_eV": {"0": 0.36, "-1": 0.38}, "formation_energy_with_fermi_level_in_mid_gap_eV": 0.19, "growth_for_these_energies": {"favours_the_defect": "most", "chemical_potentials_from_elements_at_0_K_eV": {"Li": -1.2, "Sr": -2.74}, "in_equilibrium_with": ["solid ZnSb from the Materials Project", "solid LiZnSb from the Materials Project"]}}, "ground_state": {"method": "r²SCAN+rVV10", "program": "our DFT code", "energy_above_hull_meV_per_atom": 0, "magnetic_order": "none"}, "notes_on_the_results": {"notes": ["Aligned by the mean electrostatic potential, HSE06's valence-band top lies 0.15 eV below r²SCAN+rVV10's, and its conduction-band bottom 0.25 eV above r²SCAN+rVV10's, whose bands overlap by 0.02 eV with the supercell's settings. Since its bands meet or nearly do, r²SCAN+rVV10's edges needn't be the same states as HSE06's, so whatever rests on them is rough. Spin–orbit coupling is left out, and may narrow that gap by up to a few tenths of an eV. Unless it is said below, a deep level stays put while those edges move, so its depth changes by that edge's shift.", "The level (0/−1) is shallow: no deeper state of its hole was found by a search that began in PBEsol, and a hydrogen-like model with a calculated band mass of 0.33 free-electron masses binds it by roughly 0.013 eV.", "At a charge of −1, it has 6 Sb at 3.18 to 3.27 Å and 6 Zn at 3.83 to 3.88 Å, where Sr had 6 Sb at 3.32 Å and 6 Zn at 3.83 Å.", "With so narrow a gap in r²SCAN the bands are far from parabolic, so the band mass is rough, and so is a shallow level's depth. Only the nearest neighbours are listed, so longer bonds may be left out.", "The remaining notes are on the crystal's structure and ground state.", "Learned potentials relaxed some other structures of this formula and put them higher, and DFT didn't calculate them, so one may still be lower.", "The ground state's bands, in r²SCAN+rVV10, touch or overlap only slightly, and that functional can close a real gap."]}, "run_times": {"this_property": ["Our DFT code, r²SCAN single point, 2 runs (5 atoms): 6 s (75 k-points) and 9 s (847 k-points) on 4 vCPUs (AMD EPYC).", "Our DFT code, r²SCAN single point with band energies, 2 runs (5 atoms, 375 k-points): 7 s (bands at 9 k-points) and 15 s (bands at 203 k-points) on 4 vCPUs (AMD EPYC).", "Our DFT code, r²SCAN single point with band energies (5 atoms, 375 k-points, bands at 679 k-points): 8 s on 16 vCPUs (AMD EPYC).", "Our DFT code, HSE06 single point with band energies, 4 runs (5 atoms, 144 k-points): from 32 s (bands at 1 k-point) to 52 s (bands at 4 k-points) on 16 vCPUs (AMD EPYC), summing to 3.0 min.", "Our DFT code, r²SCAN single point with band energies (5 atoms, 196 k-points, bands at 4 k-points): 6 s on 4 vCPUs (AMD EPYC).", "Our DFT code, r²SCAN DFPT permittivity and Born charges with their ground state (5 atoms, 75 k-points): 2.4 min on 4 vCPUs (AMD EPYC).", "Our DFT code, r²SCAN DFPT Γ-point phonons with their ground state (5 atoms, 75 k-points): 4.7 min on 4 vCPUs (AMD EPYC).", "pydefect, finite-size charge corrections, 7 runs: 2 to 3 s each on 4 vCPUs (AMD EPYC), summing to 15 s.", "Its runs, timed or not, include those on the perfect crystal, and any on an element, but not those behind its hull of competing phases."]}}